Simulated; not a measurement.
{"material": "PdTe₂ on β-Ga₂O₃(001)", "family": "contacts to zinc oxide and gallium oxide", "design": {"semiconductor": "beta-Ga2O3", "face": "(001)", "contact": "PdTe2"}, "name": "PdTe₂ on β-Ga₂O₃(001)", "semiconductor": "beta-Ga2O3", "semiconductor_face": "(001)", "contact": "PdTe2", "contact_structure": "relaxed from COD 2004955", "contact_space_group": "P-3m1", "spin": "none, so any magnetic order is left out", "terminating_element": null, "segregated_element": null, "method": "Periodic cells of alternating semiconductor and contact, each with two interfaces and its own orientation of the contact, which takes the strain. The learned potential PET-MAD chose each cell's endings and arrangement. The DFT code then relaxed all but the semiconductor's middle in r²SCAN (PAW, 480 eV). A barrier joins r²SCAN's Fermi level to the bulk's HSE06 band edges through the electrostatic potential in that middle. It and the interface energy are means of the cell's two interfaces. The interface energy is against the bulk semiconductor and the strained contact, whose strain energy is the learned potential's, at the chemical potentials given, which are in the middle of any range that is left free, and against the pure element for any added atoms. That with no reservoir has each cell at the potentials that favour it least, of those that the two crystals allow. A relaxation has settled once its forces are under 0.12 eV/Å and the next step promises under 0.03 eV, or once they are under 0.35 eV/Å and two steps have gained under 0.03 eV.", "check_against_measurements": {"summary": "This method failed its comparison with measurements on such contacts. Against published electron barriers of 28 contacts on ZnO and β-Ga₂O₃, it was 0.57 eV off (root mean square), and 0.28 eV too low on average. The difference between two contacts was 0.75 eV off, which is worse than the 0.25 eV of predicting none, as it makes barriers vary with the metal far more than measured ones do. Compounds and interface energies are unchecked. That comparison came before the search was made to favour stoichiometric faces, and a rerun of most of its cases was still worse than predicting none. The calculated gaps of ZnO and β-Ga₂O₃ are only 2.50 and 4.19 eV, against a measured 3.35 (as quoted in Allen's thesis, University of Canterbury, 2008) and 4.88 (as quoted by Mock et al., Physical Review B 96, 245205, 2017), so hole barriers are probably too low. So these values are this method's, and aren't known to be a real contact's.", "properties": {}}, "notes": ["every interface is clean and at 0 K; the search lets the outer 3 to 4 Å of each crystal mix, which for a reactive metal can take up most or all of the contact, as that may be only 11 Å thick", "the search is short and can miss the lowest arrangement, and the barriers have no image lowering or band bending", "the k-mesh is shifted to leave out the zone's centre, so states at a band's very edge aren't sampled; a negative barrier means that the Fermi level lies in the band, and its size is rough", "in choosing the cells, any more or less O than a stoichiometric face has was priced at whichever end of the semiconductor's range of chemical potentials favours it least"], "caution": "Some of these results are doubtful; see the notes after them.", "electron_barrier_eV": 1.05, "hole_barrier_eV": 3.14, "hse06_band_gap_eV": 4.19, "interface_energy_J_per_m2": 1.69, "interface_energy_with_no_reservoir_J_per_m2": 1.82, "values_are": "means over the cells", "cells_without_a_result": 0, "barrier_standard_error_eV": 0.14, "barrier_standard_error_is": "from the 0.27 eV by which such a contact's cells usually scatter", "chemical_potentials_against_the_elements_eV": {"Ga": -2.61, "O": -1.74, "Pd": -0.51, "Te": -0.25}, "cells": [{"contact_face": "(10-11)", "contact_strains_percent": [1.6, -4.9], "area_angstrom2": 74.5, "formula": "Ga64O96Pd13Te30", "electron_barrier_eV": 1.06, "hole_barrier_eV": 3.13, "interface_energy_J_per_m2": 1.64, "k_mesh": [4, 2, 1], "largest_force_eV_per_angstrom": 0.059, "relaxation_settled": true, "thickest_mixed_layer_angstrom": 0.0, "contact_atoms": 43, "contact_atoms_over_3.6_angstrom_from_the_semiconductors": 30, "structure_from_the_learned_potential": {"lattice_angstrom": [[-1.519, 6.128, 0.0], [-12.153, 0.0, 0.0], [-3.985, -0.148, 38.152]], "species": ["Te", "Te", "Te", "Pd", "Pd", "Pd", "Te", "Pd", "Te", "Te", "Te", "Te", "Te", "O", "O", "O", "O", "Ga", "Ga", "Ga", "Ga", "O", "O", "O", "O", "Ga", "Ga", "Ga", "Ga", "O", "O", "O", "O", "O", "O", "O", "O", "Ga", "Ga", "Ga", "Ga", "O", "O", "O", "O", "Ga", "Ga", "Ga", "Ga", "O", "O", "O", "O", "O", "O", "O", "O", "Ga", "Ga", "Ga", "Ga", "O", "O", "O", "O", "Ga", "Ga", "Ga", "Ga", "O", "O", "O", "O", "O", "O", "O", "O", "Ga", "Ga", "Ga", "Ga", "O", "O", "O", "O", "Ga", "Ga", "Ga", "Ga", "O", "O", "O", "O", "O", "O", "O", "O", "Ga", "Ga", "Ga", "Ga", "O", "O", "O", "O", "Ga", "Ga", "Ga", "Ga", "O", "O", "O", "O", "O", "O", "O", "O", "Ga", "Ga", "Ga", "Ga", "O", "O", "O", "O", "Ga", "Ga", "Ga", "Ga", "O", "O", "O", "O", "O", "O", "O", "O", "Ga", "Ga", "Ga", "Ga", "O", "O", "O", "O", "Ga", "Ga", "Ga", "Ga", "O", "O", "O", "O", "O", "O", "O", "O", "Ga", "Ga", "Ga", "Ga", "O", "O", "O", "O", "Ga", "Ga", "Ga", "Ga", "O", "O", "O", "O", "Te", "Te", "Te", "Te", "Te", "Te", "Pd", "Pd", "Pd", "Te", "Te", "Te", "Te", "Te", "Te", "Pd", "Pd", "Pd", "Te", "Te", "Te", "Te", "Te", "Te", "Pd", "Pd", "Pd", "Te", "Te", "Te"], "cartesian_positions_angstrom": [[-11.066, 2.949, -15.888], [-7.591, 4.968, -15.909], [-2.296, 0.671, -15.468], [-9.738, 0.731, -14.7], [-6.256, 2.766, -14.76], [-2.649, 4.573, -14.512], [-8.077, 1.933, -13.1], [-1.743, 0.618, -12.794], [-4.692, 3.895, -12.856], [-0.999, 3.268, -12.831], [-12.82, 6.156, -12.735], [-4.374, 0.644, -12.662], [-8.993, 4.529, -12.012], [-10.67, 0.112, -10.758], [-4.561, 0.131, -10.709], [-1.542, 0.129, -10.669], [-7.601, 0.114, -10.625], [-1.49, 3.359, -10.209], [-4.559, 3.413, -10.172], [-10.543, 3.338, -10.121], [-7.646, 3.35, -10.063], [-6.092, 2.396, -10.035], [-3.047, 2.402, -9.956], [-12.087, 2.378, -9.954], [-9.101, 2.272, -9.715], [-12.185, 0.445, -9.538], [-3.008, 0.481, -9.521], [-9.114, 0.393, -9.506], [-6.108, 0.471, -9.493], [-1.519, 4.665, -8.881], [-4.579, 4.701, -8.853], [-10.643, 4.672, -8.823], [-7.573, 4.695, -8.794], [-4.558, 0.649, -8.164], [-10.657, 0.591, -8.144], [-1.518, 0.623, -8.109], [-7.572, 0.616, -8.072], [-3.039, 4.848, -7.424], [-6.077, 4.857, -7.415], [-12.158, 4.833, -7.419], [-9.11, 4.867, -7.368], [-6.08, 2.933, -7.166], [-3.04, 2.935, -7.153], [-12.148, 2.922, -7.151], [-9.12, 2.952, -7.08], [-10.631, 1.928, -6.811], [-4.56, 1.955, -6.806], [-1.52, 1.956, -6.791], [-7.598, 1.96, -6.778], [-1.523, 5.189, -6.282], [-10.648, 5.223, -6.266], [-7.578, 5.227, -6.256], [-4.559, 5.207, -6.28], [-10.638, 1.475, -5.041], [-7.592, 1.479, -5.026], [-4.557, 1.488, -5.045], [-1.521, 1.481, -5.034], [-1.519, 4.751, -4.484], [-10.634, 4.751, -4.484], [-7.596, 4.751, -4.484], [-4.557, 4.751, -4.484], [-12.153, 3.757, -4.196], [-9.115, 3.757, -4.196], [-6.076, 3.757, -4.196], [-3.038, 3.757, -4.196], [-12.153, 1.848, -3.866], [-9.115, 1.848, -3.866], [-6.076, 1.848, -3.866], [-3.038, 1.848, -3.866], [-1.519, 6.085, -3.178], [-10.634, 6.085, -3.178], [-7.596, 6.085, -3.178], [-4.557, 6.085, -3.178], [-10.634, 2.013, -2.462], [-7.596, 2.013, -2.462], [-4.557, 2.013, -2.462], [-1.519, 2.013, -2.462], [-10.634, 0.123, -1.775], [-7.596, 0.123, -1.775], [-4.557, 0.123, -1.775], [-1.519, 0.123, -1.775], [-12.153, 4.341, -1.445], [-9.115, 4.341, -1.445], [-6.076, 4.341, -1.445], [-3.038, 4.341, -1.445], [-10.634, 3.348, -1.156], [-7.596, 3.348, -1.156], [-4.557, 3.348, -1.156], [-1.519, 3.348, -1.156], [-12.153, 0.476, -0.616], [-9.115, 0.476, -0.616], [-6.076, 0.476, -0.616], [-3.038, 0.476, -0.616], [-10.634, 2.88, 0.616], [-7.596, 2.88, 0.616], [-4.557, 2.88, 0.616], [-1.519, 2.88, 0.616], [-12.153, 0.008, 1.156], [-9.115, 0.008, 1.156], [-6.076, 0.008, 1.156], [-3.038, 0.008, 1.156], [-12.153, 5.143, 1.445], [-9.115, 5.143, 1.445], [-6.076, 5.143, 1.445], [-3.038, 5.143, 1.445], [-12.153, 3.233, 1.775], [-9.115, 3.233, 1.775], [-6.076, 3.233, 1.775], [-3.038, 3.233, 1.775], [-12.153, 1.343, 2.462], [-9.115, 1.343, 2.462], [-6.076, 1.343, 2.462], [-3.038, 1.343, 2.462], [-10.634, 3.399, 3.178], [-7.596, 3.399, 3.178], [-4.557, 3.399, 3.178], [-1.519, 3.399, 3.178], [-10.634, 1.509, 3.866], [-7.596, 1.509, 3.866], [-4.557, 1.509, 3.866], [-1.519, 1.509, 3.866], [-12.153, 5.727, 4.196], [-9.115, 5.727, 4.196], [-6.076, 5.727, 4.196], [-3.038, 5.727, 4.196], [-10.634, 4.734, 4.484], [-7.596, 4.734, 4.484], [-4.557, 4.734, 4.484], [-1.519, 4.734, 4.484], [-12.156, 1.879, 5.024], [-9.112, 1.885, 5.038], [-6.074, 1.873, 5.032], [-3.039, 1.865, 5.045], [-10.623, 4.262, 6.265], [-7.594, 4.29, 6.275], [-4.554, 4.275, 6.274], [-1.536, 4.26, 6.256], [-12.15, 1.396, 6.777], [-6.073, 1.402, 6.793], [-3.037, 1.402, 6.812], [-9.114, 1.44, 6.813], [-10.625, 0.412, 7.077], [-7.603, 0.44, 7.144], [-4.556, 0.418, 7.157], [-1.514, 0.424, 7.166], [-12.159, 4.625, 7.37], [-9.108, 4.656, 7.417], [-6.075, 4.629, 7.42], [-3.042, 4.623, 7.42], [-12.176, 2.738, 8.076], [-6.076, 2.734, 8.098], [-9.095, 2.77, 8.15], [-3.04, 2.707, 8.165], [-1.531, 4.797, 8.783], [-10.634, 4.816, 8.818], [-4.53, 4.796, 8.837], [-7.619, 4.841, 8.847], [-1.496, 2.875, 9.471], [-10.622, 2.963, 9.502], [-7.544, 2.943, 9.564], [-4.632, 2.902, 9.581], [-10.652, 1.086, 9.733], [-7.657, 0.991, 9.982], [-4.553, 0.964, 10.021], [-1.517, 0.948, 10.071], [-13.627, 6.127, 10.066], [-10.72, 6.15, 10.118], [-7.625, 6.12, 10.19], [-4.572, 6.058, 10.179], [-12.147, 3.236, 10.623], [-3.011, 3.257, 10.673], [-6.084, 3.32, 10.671], [-9.094, 3.275, 10.765], [-12.249, 4.907, 11.985], [-3.027, 2.898, 12.667], [-8.401, 3.213, 12.724], [-8.152, 6.016, 12.802], [-4.514, 5.29, 12.875], [-11.796, 1.347, 13.078], [-6.57, 4.619, 14.513], [-10.169, 2.692, 14.592], [-1.512, 0.514, 14.705], [-5.324, 2.573, 15.779], [-8.761, 0.396, 15.87], [-1.721, 4.431, 15.853], [-12.098, 1.979, 16.32], [-8.578, 4.076, 16.177], [-3.497, -0.038, 16.386], [-3.773, 3.943, 17.545], [-10.812, -0.172, 17.547], [-7.266, 1.889, 17.546], [-2.524, 1.848, 18.891], [-11.082, 3.892, 18.82], [-5.92, -0.192, 19.014], [-2.216, 5.403, 19.217], [-9.202, 1.269, 19.309], [-5.8, 3.335, 19.24], [-4.442, 1.265, 20.706], [-0.917, 3.337, 20.527], [-9.513, 5.328, 20.606], [-4.667, 5.184, 21.97], [-11.746, 1.177, 21.761], [-8.287, 3.194, 21.68]]}, "structure_relaxed_in_r2scan": {"lattice_angstrom": [[-1.519, 6.128, 0.0], [-12.153, 0.0, 0.0], [-4.208, 0.137, 38.322]], "species": ["Te", "Te", "Te", "Pd", "Pd", "Pd", "Te", "Pd", "Te", "Te", "Te", "Te", "Te", "O", "O", "O", "O", "Ga", "Ga", "Ga", "Ga", "O", "O", "O", "O", "Ga", "Ga", "Ga", "Ga", "O", "O", "O", "O", "O", "O", "O", "O", "Ga", "Ga", "Ga", "Ga", "O", "O", "O", "O", "Ga", "Ga", "Ga", "Ga", "O", "O", "O", "O", "O", "O", "O", "O", "Ga", "Ga", "Ga", "Ga", "O", "O", "O", "O", "Ga", "Ga", "Ga", "Ga", "O", "O", "O", "O", "O", "O", "O", "O", "Ga", "Ga", "Ga", "Ga", "O", "O", "O", "O", "Ga", "Ga", "Ga", "Ga", "O", "O", "O", "O", "O", "O", "O", "O", "Ga", "Ga", "Ga", "Ga", "O", "O", "O", "O", "Ga", "Ga", "Ga", "Ga", "O", "O", "O", "O", "O", "O", "O", "O", "Ga", "Ga", "Ga", "Ga", "O", "O", "O", "O", "Ga", "Ga", "Ga", "Ga", "O", "O", "O", "O", "O", "O", "O", "O", "Ga", "Ga", "Ga", "Ga", "O", "O", "O", "O", "Ga", "Ga", "Ga", "Ga", "O", "O", "O", "O", "O", "O", "O", "O", "Ga", "Ga", "Ga", "Ga", "O", "O", "O", "O", "Ga", "Ga", "Ga", "Ga", "O", "O", "O", "O", "Te", "Te", "Te", "Te", "Te", "Te", "Pd", "Pd", "Pd", "Te", "Te", "Te", "Te", "Te", "Te", "Pd", "Pd", "Pd", "Te", "Te", "Te", "Te", "Te", "Te", "Pd", "Pd", "Pd", "Te", "Te", "Te"], "cartesian_positions_angstrom": [[-10.947, 2.819, -15.986], [-7.409, 4.853, -15.909], [-2.258, 0.581, -15.758], [-9.697, 0.637, -14.749], [-6.153, 2.65, -14.648], [-2.495, 4.532, -14.567], [-8.148, 1.921, -13.102], [-1.91, 0.559, -12.975], [-4.608, 4.011, -12.822], [-0.919, 3.121, -12.828], [-12.919, 6.022, -12.906], [-4.505, 0.692, -12.648], [-9.029, 4.567, -12.003], [-10.665, 0.06, -10.713], [-4.586, 0.193, -10.693], [-1.549, 0.135, -10.676], [-7.595, 0.095, -10.603], [-1.482, 3.348, -10.204], [-4.555, 3.447, -10.184], [-10.544, 3.349, -10.106], [-7.653, 3.382, -10.085], [-6.094, 2.422, -10.023], [-3.053, 2.42, -9.926], [-12.081, 2.382, -9.904], [-9.095, 2.278, -9.72], [-12.175, 0.426, -9.592], [-2.992, 0.5, -9.529], [-9.161, 0.396, -9.544], [-6.116, 0.506, -9.467], [-1.529, 4.654, -8.857], [-4.59, 4.717, -8.834], [-10.628, 4.676, -8.787], [-7.574, 4.706, -8.777], [-4.559, 0.666, -8.149], [-10.658, 0.598, -8.109], [-1.52, 0.636, -8.095], [-7.565, 0.633, -8.066], [-3.036, 4.87, -7.436], [-6.076, 4.876, -7.423], [-12.158, 4.856, -7.421], [-9.113, 4.886, -7.38], [-6.08, 2.954, -7.13], [-3.04, 2.957, -7.113], [-12.148, 2.948, -7.098], [-9.122, 2.969, -7.053], [-10.633, 1.941, -6.812], [-4.559, 1.974, -6.806], [-1.518, 1.969, -6.796], [-7.602, 1.976, -6.785], [-1.525, 5.2, -6.265], [-10.642, 5.236, -6.247], [-7.579, 5.232, -6.244], [-4.559, 5.214, -6.265], [-10.636, 1.493, -5.026], [-7.593, 1.499, -5.017], [-4.557, 1.503, -5.033], [-1.522, 1.498, -5.023], [-1.519, 4.751, -4.484], [-10.634, 4.751, -4.484], [-7.596, 4.751, -4.484], [-4.557, 4.751, -4.484], [-12.153, 3.757, -4.196], [-9.115, 3.757, -4.196], [-6.076, 3.757, -4.196], [-3.038, 3.757, -4.196], [-12.153, 1.848, -3.866], [-9.115, 1.848, -3.866], [-6.076, 1.848, -3.866], [-3.038, 1.848, -3.866], [-1.519, 6.085, -3.178], [-10.634, 6.085, -3.178], [-7.596, 6.085, -3.178], [-4.557, 6.085, -3.178], [-10.634, 2.013, -2.462], [-7.596, 2.013, -2.462], [-4.557, 2.013, -2.462], [-1.519, 2.013, -2.462], [-10.634, 0.123, -1.775], [-7.596, 0.123, -1.775], [-4.557, 0.123, -1.775], [-1.519, 0.123, -1.775], [-12.153, 4.341, -1.445], [-9.115, 4.341, -1.445], [-6.076, 4.341, -1.445], [-3.038, 4.341, -1.445], [-10.634, 3.348, -1.156], [-7.596, 3.348, -1.156], [-4.557, 3.348, -1.156], [-1.519, 3.348, -1.156], [-12.153, 0.476, -0.616], [-9.115, 0.476, -0.616], [-6.076, 0.476, -0.616], [-3.038, 0.476, -0.616], [-10.634, 2.88, 0.616], [-7.596, 2.88, 0.616], [-4.557, 2.88, 0.616], [-1.519, 2.88, 0.616], [-12.153, 0.008, 1.156], [-9.115, 0.008, 1.156], [-6.076, 0.008, 1.156], [-3.038, 0.008, 1.156], [-12.153, 5.143, 1.445], [-9.115, 5.143, 1.445], [-6.076, 5.143, 1.445], [-3.038, 5.143, 1.445], [-12.153, 3.233, 1.775], [-9.115, 3.233, 1.775], [-6.076, 3.233, 1.775], [-3.038, 3.233, 1.775], [-12.153, 1.343, 2.462], [-9.115, 1.343, 2.462], [-6.076, 1.343, 2.462], [-3.038, 1.343, 2.462], [-10.634, 3.399, 3.178], [-7.596, 3.399, 3.178], [-4.557, 3.399, 3.178], [-1.519, 3.399, 3.178], [-10.634, 1.509, 3.866], [-7.596, 1.509, 3.866], [-4.557, 1.509, 3.866], [-1.519, 1.509, 3.866], [-12.153, 5.727, 4.196], [-9.115, 5.727, 4.196], [-6.076, 5.727, 4.196], [-3.038, 5.727, 4.196], [-10.634, 4.734, 4.484], [-7.596, 4.734, 4.484], [-4.557, 4.734, 4.484], [-1.519, 4.734, 4.484], [-12.155, 1.858, 5.016], [-9.113, 1.863, 5.03], [-6.074, 1.854, 5.02], [-3.039, 1.848, 5.035], [-10.624, 4.248, 6.251], [-7.591, 4.28, 6.262], [-4.552, 4.267, 6.261], [-1.534, 4.248, 6.242], [-12.146, 1.375, 6.782], [-6.075, 1.379, 6.79], [-3.037, 1.379, 6.81], [-9.116, 1.42, 6.817], [-10.623, 0.386, 7.054], [-7.604, 0.411, 7.102], [-4.556, 0.394, 7.121], [-1.514, 0.401, 7.129], [-12.156, 4.597, 7.381], [-9.106, 4.631, 7.424], [-6.075, 4.606, 7.432], [-3.041, 4.602, 7.425], [-12.18, 2.716, 8.066], [-6.072, 2.712, 8.078], [-9.09, 2.754, 8.131], [-3.035, 2.685, 8.151], [-1.533, 4.778, 8.766], [-10.631, 4.799, 8.799], [-4.522, 4.775, 8.825], [-7.608, 4.827, 8.833], [-1.483, 2.843, 9.46], [-10.594, 2.951, 9.54], [-7.554, 2.923, 9.581], [-4.63, 2.857, 9.554], [-10.652, 1.073, 9.724], [-7.658, 0.965, 9.936], [-4.545, 0.923, 9.991], [-1.511, 0.926, 10.04], [-13.619, 6.099, 10.076], [-10.722, 6.129, 10.12], [-7.63, 6.102, 10.202], [-4.562, 6.015, 10.204], [-12.153, 3.253, 10.606], [-3.011, 3.188, 10.661], [-6.068, 3.277, 10.642], [-9.078, 3.263, 10.754], [-12.259, 4.91, 11.992], [-3.073, 2.899, 12.64], [-8.313, 3.191, 12.814], [-8.24, 5.979, 12.804], [-4.506, 5.321, 12.878], [-11.729, 1.401, 13.091], [-6.592, 4.622, 14.541], [-10.108, 2.646, 14.671], [-1.475, 0.555, 14.681], [-5.293, 2.596, 15.884], [-8.766, 0.397, 15.971], [-1.721, 4.46, 15.919], [-12.12, 2.001, 16.302], [-8.577, 4.07, 16.242], [-3.508, 0.064, 16.327], [-3.774, 4.034, 17.614], [-10.812, -0.138, 17.622], [-7.279, 1.931, 17.613], [-2.508, 1.967, 19.023], [-11.059, 3.897, 19.033], [-5.97, -0.15, 19.134], [-2.217, 5.533, 19.281], [-9.269, 1.336, 19.315], [-5.824, 3.449, 19.267], [-4.501, 1.393, 20.757], [-0.955, 3.46, 20.691], [-9.537, 5.401, 20.763], [-4.754, 5.377, 22.068], [-11.811, 1.318, 22.02], [-8.302, 3.221, 22.038]]}}, {"contact_face": "(10-11)", "contact_strains_percent": [1.6, -4.9], "area_angstrom2": 74.5, "formula": "Ga64O96Pd12Te30", "electron_barrier_eV": 0.97, "hole_barrier_eV": 3.22, "interface_energy_J_per_m2": 1.71, "rough_electron_barriers_at_the_semiconductors_upper_and_lower_faces_from_the_field_in_its_middle_eV": [1.04, 0.9], "k_mesh": [4, 2, 1], "largest_force_eV_per_angstrom": 0.09, "relaxation_settled": true, "thickest_mixed_layer_angstrom": 0.0, "contact_atoms": 42, "contact_atoms_over_3.6_angstrom_from_the_semiconductors": 29, "structure_from_the_learned_potential": {"lattice_angstrom": [[-1.519, 6.128, 0.0], [-12.153, 0.0, 0.0], [-5.7, -1.508, 37.914]], "species": ["Te", "Te", "Te", "Pd", "Pd", "Te", "Pd", "Te", "Te", "Te", "Te", "Te", "O", "O", "O", "O", "Ga", "Ga", "Ga", "Ga", "O", "O", "O", "O", "Ga", "Ga", "Ga", "Ga", "O", "O", "O", "O", "O", "O", "O", "O", "Ga", "Ga", "Ga", "Ga", "O", "O", "O", "O", "Ga", "Ga", "Ga", "Ga", "O", "O", "O", "O", "O", "O", "O", "O", "Ga", "Ga", "Ga", "Ga", "O", "O", "O", "O", "Ga", "Ga", "Ga", "Ga", "O", "O", "O", "O", "O", "O", "O", "O", "Ga", "Ga", "Ga", "Ga", "O", "O", "O", "O", "Ga", "Ga", "Ga", "Ga", "O", "O", "O", "O", "O", "O", "O", "O", "Ga", "Ga", "Ga", "Ga", "O", "O", "O", "O", "Ga", "Ga", "Ga", "Ga", "O", "O", "O", "O", "O", "O", "O", "O", "Ga", "Ga", "Ga", "Ga", "O", "O", "O", "O", "Ga", "Ga", "Ga", "Ga", "O", "O", "O", "O", "O", "O", "O", "O", "Ga", "Ga", "Ga", "Ga", "O", "O", "O", "O", "Ga", "Ga", "Ga", "Ga", "O", "O", "O", "O", "O", "O", "O", "O", "Ga", "Ga", "Ga", "Ga", "O", "O", "O", "O", "Ga", "Ga", "Ga", "Ga", "O", "O", "O", "O", "Te", "Te", "Te", "Te", "Te", "Te", "Pd", "Pd", "Pd", "Te", "Te", "Te", "Te", "Te", "Te", "Pd", "Pd", "Pd", "Te", "Te", "Te", "Te", "Te", "Te", "Pd", "Pd", "Pd", "Te", "Te", "Te"], "cartesian_positions_angstrom": [[-10.679, 1.145, -15.717], [-3.635, 5.411, -15.663], [-7.16, 3.215, -15.6], [-12.071, 3.245, -14.402], [-3.527, 1.4, -14.299], [-1.331, 1.619, -12.85], [-7.29, 3.526, -12.72], [-4.5, 3.698, -12.722], [-6.514, 6.039, -12.652], [-10.08, 3.8, -12.615], [-7.761, 0.985, -12.587], [-12.881, 4.994, -12.187], [-7.623, 0.245, -10.715], [-10.699, 0.207, -10.723], [-4.609, 0.159, -10.708], [-1.52, 0.106, -10.669], [-7.555, 3.355, -10.23], [-1.466, 3.412, -10.164], [-4.526, 3.36, -10.131], [-10.58, 3.29, -10.107], [-2.978, 2.4, -9.903], [-12.135, 2.377, -9.845], [-6.045, 2.368, -9.807], [-9.053, 2.342, -9.768], [-2.972, 0.465, -9.546], [-12.222, 0.465, -9.501], [-9.165, 0.448, -9.485], [-6.084, 0.487, -9.429], [-7.608, 4.698, -8.898], [-10.623, 4.698, -8.882], [-4.58, 4.698, -8.846], [-1.51, 4.695, -8.795], [-4.534, 0.627, -8.146], [-10.634, 0.622, -8.114], [-7.594, 0.602, -8.106], [-1.525, 0.627, -8.071], [-6.066, 4.841, -7.431], [-3.038, 4.863, -7.398], [-12.168, 4.853, -7.404], [-9.112, 4.838, -7.414], [-3.046, 2.949, -7.121], [-12.148, 2.945, -7.108], [-6.079, 2.932, -7.113], [-9.119, 2.94, -7.097], [-4.554, 1.946, -6.798], [-7.6, 1.95, -6.792], [-10.638, 1.946, -6.785], [-1.524, 1.971, -6.782], [-1.52, 5.224, -6.255], [-10.634, 5.208, -6.278], [-7.586, 5.201, -6.286], [-4.565, 5.212, -6.269], [-10.634, 1.472, -5.028], [-7.596, 1.472, -5.032], [-4.558, 1.476, -5.037], [-1.521, 1.485, -5.027], [-1.519, 4.751, -4.484], [-10.634, 4.751, -4.484], [-7.596, 4.751, -4.484], [-4.557, 4.751, -4.484], [-12.153, 3.757, -4.196], [-9.115, 3.757, -4.196], [-6.076, 3.757, -4.196], [-3.038, 3.757, -4.196], [-12.153, 1.848, -3.866], [-9.115, 1.848, -3.866], [-6.076, 1.848, -3.866], [-3.038, 1.848, -3.866], [-1.519, 6.085, -3.178], [-10.634, 6.085, -3.178], [-7.596, 6.085, -3.178], [-4.557, 6.085, -3.178], [-10.634, 2.013, -2.462], [-7.596, 2.013, -2.462], [-4.557, 2.013, -2.462], [-1.519, 2.013, -2.462], [-10.634, 0.123, -1.775], [-7.596, 0.123, -1.775], [-4.557, 0.123, -1.775], [-1.519, 0.123, -1.775], [-12.153, 4.341, -1.445], [-9.115, 4.341, -1.445], [-6.076, 4.341, -1.445], [-3.038, 4.341, -1.445], [-10.634, 3.348, -1.156], [-7.596, 3.348, -1.156], [-4.557, 3.348, -1.156], [-1.519, 3.348, -1.156], [-12.153, 0.476, -0.616], [-9.115, 0.476, -0.616], [-6.076, 0.476, -0.616], [-3.038, 0.476, -0.616], [-10.634, 2.88, 0.616], [-7.596, 2.88, 0.616], [-4.557, 2.88, 0.616], [-1.519, 2.88, 0.616], [-12.153, 0.008, 1.156], [-9.115, 0.008, 1.156], [-6.076, 0.008, 1.156], [-3.038, 0.008, 1.156], [-12.153, 5.143, 1.445], [-9.115, 5.143, 1.445], [-6.076, 5.143, 1.445], [-3.038, 5.143, 1.445], [-12.153, 3.233, 1.775], [-9.115, 3.233, 1.775], [-6.076, 3.233, 1.775], [-3.038, 3.233, 1.775], [-12.153, 1.343, 2.462], [-9.115, 1.343, 2.462], [-6.076, 1.343, 2.462], [-3.038, 1.343, 2.462], [-10.634, 3.399, 3.178], [-7.596, 3.399, 3.178], [-4.557, 3.399, 3.178], [-1.519, 3.399, 3.178], [-10.634, 1.509, 3.866], [-7.596, 1.509, 3.866], [-4.557, 1.509, 3.866], [-1.519, 1.509, 3.866], [-12.153, 5.727, 4.196], [-9.115, 5.727, 4.196], [-6.076, 5.727, 4.196], [-3.038, 5.727, 4.196], [-10.634, 4.734, 4.484], [-7.596, 4.734, 4.484], [-4.557, 4.734, 4.484], [-1.519, 4.734, 4.484], [-12.156, 1.873, 5.045], [-9.122, 1.877, 5.023], [-6.072, 1.88, 5.017], [-3.032, 1.871, 5.048], [-10.663, 4.256, 6.258], [-7.586, 4.244, 6.24], [-4.529, 4.289, 6.266], [-1.524, 4.294, 6.301], [-6.081, 1.406, 6.779], [-9.11, 1.404, 6.785], [-12.149, 1.414, 6.813], [-3.037, 1.41, 6.82], [-7.598, 0.39, 7.037], [-4.559, 0.42, 7.126], [-10.635, 0.425, 7.157], [-1.51, 0.439, 7.182], [-9.111, 4.609, 7.361], [-6.069, 4.628, 7.382], [-12.154, 4.637, 7.436], [-3.044, 4.647, 7.452], [-6.036, 2.758, 8.047], [-9.148, 2.749, 8.069], [-3.026, 2.726, 8.171], [-12.165, 2.717, 8.182], [-7.605, 4.816, 8.753], [-10.661, 4.794, 8.806], [-4.524, 4.829, 8.823], [-1.504, 4.779, 8.944], [-10.582, 2.894, 9.466], [-4.631, 2.92, 9.524], [-1.558, 2.859, 9.564], [-7.528, 2.99, 9.574], [-7.577, 1.086, 9.654], [-4.562, 0.976, 9.967], [-10.574, 0.986, 9.965], [-1.516, 0.96, 10.072], [-10.539, 6.155, 10.061], [-6.111, 0.03, 10.038], [-4.579, 6.048, 10.222], [-13.623, 6.112, 10.234], [-9.112, 3.234, 10.655], [-6.056, 3.306, 10.659], [-3.099, 3.28, 10.737], [-12.138, 3.21, 10.744], [-9.068, 4.974, 11.944], [-11.837, 2.815, 12.693], [-3.757, 2.904, 12.694], [-5.032, 5.502, 12.741], [-13.273, 5.995, 12.936], [-7.728, 1.597, 13.105], [-1.75, 3.466, 14.239], [-5.62, 1.878, 14.619], [-9.357, 0.03, 14.504], [-6.954, 4.039, 15.855], [-12.253, 4.503, 16.103], [-3.501, 2.501, 16.06], [-7.279, 0.382, 16.106], [-10.584, 2.097, 15.9], [-1.949, 0.023, 15.889], [-8.473, 2.572, 17.524], [-12.049, 0.548, 17.539], [-4.939, 4.655, 17.528], [-9.852, 4.682, 18.912], [-1.212, 2.664, 18.937], [-4.785, 0.646, 18.889], [-9.978, 1.104, 19.216], [-2.913, 5.202, 19.187], [-6.415, 3.17, 19.226], [-7.834, 5.325, 20.556], [-11.347, 3.235, 20.624], [-2.749, 1.178, 20.578], [-7.686, 1.296, 21.986], [-12.831, 5.368, 22.01], [-4.243, 3.279, 21.75]]}, "structure_relaxed_in_r2scan": {"lattice_angstrom": [[-1.519, 6.128, 0.0], [-12.153, 0.0, 0.0], [-5.704, -1.471, 38.076]], "species": ["Te", "Te", "Te", "Pd", "Pd", "Te", "Pd", "Te", "Te", "Te", "Te", "Te", "O", "O", "O", "O", "Ga", "Ga", "Ga", "Ga", "O", "O", "O", "O", "Ga", "Ga", "Ga", "Ga", "O", "O", "O", "O", "O", "O", "O", "O", "Ga", "Ga", "Ga", "Ga", "O", "O", "O", "O", "Ga", "Ga", "Ga", "Ga", "O", "O", "O", "O", "O", "O", "O", "O", "Ga", "Ga", "Ga", "Ga", "O", "O", "O", "O", "Ga", "Ga", "Ga", "Ga", "O", "O", "O", "O", "O", "O", "O", "O", "Ga", "Ga", "Ga", "Ga", "O", "O", "O", "O", "Ga", "Ga", "Ga", "Ga", "O", "O", "O", "O", "O", "O", "O", "O", "Ga", "Ga", "Ga", "Ga", "O", "O", "O", "O", "Ga", "Ga", "Ga", "Ga", "O", "O", "O", "O", "O", "O", "O", "O", "Ga", "Ga", "Ga", "Ga", "O", "O", "O", "O", "Ga", "Ga", "Ga", "Ga", "O", "O", "O", "O", "O", "O", "O", "O", "Ga", "Ga", "Ga", "Ga", "O", "O", "O", "O", "Ga", "Ga", "Ga", "Ga", "O", "O", "O", "O", "O", "O", "O", "O", "Ga", "Ga", "Ga", "Ga", "O", "O", "O", "O", "Ga", "Ga", "Ga", "Ga", "O", "O", "O", "O", "Te", "Te", "Te", "Te", "Te", "Te", "Pd", "Pd", "Pd", "Te", "Te", "Te", "Te", "Te", "Te", "Pd", "Pd", "Pd", "Te", "Te", "Te", "Te", "Te", "Te", "Pd", "Pd", "Pd", "Te", "Te", "Te"], "cartesian_positions_angstrom": [[-10.755, 1.197, -15.769], [-3.728, 5.445, -15.724], [-7.245, 3.293, -15.606], [-12.131, 3.305, -14.395], [-3.599, 1.42, -14.334], [-1.395, 1.676, -12.891], [-7.316, 3.528, -12.706], [-4.437, 3.718, -12.728], [-6.444, 5.987, -12.624], [-10.139, 3.854, -12.597], [-7.719, 1.0, -12.599], [-12.881, 5.047, -12.177], [-7.618, 0.277, -10.712], [-10.694, 0.223, -10.691], [-4.593, 0.18, -10.688], [-1.503, 0.102, -10.63], [-7.563, 3.346, -10.232], [-1.473, 3.427, -10.174], [-4.519, 3.362, -10.146], [-10.59, 3.294, -10.112], [-2.975, 2.404, -9.866], [-12.147, 2.392, -9.814], [-6.04, 2.383, -9.78], [-9.066, 2.351, -9.74], [-2.963, 0.471, -9.54], [-12.218, 0.485, -9.481], [-9.156, 0.454, -9.487], [-6.083, 0.499, -9.435], [-7.61, 4.705, -8.895], [-10.621, 4.704, -8.861], [-4.574, 4.698, -8.832], [-1.507, 4.697, -8.776], [-4.539, 0.63, -8.134], [-10.631, 0.631, -8.102], [-7.588, 0.61, -8.099], [-1.523, 0.634, -8.048], [-6.064, 4.848, -7.442], [-3.036, 4.872, -7.403], [-12.164, 4.863, -7.411], [-9.111, 4.848, -7.424], [-3.046, 2.961, -7.089], [-12.145, 2.959, -7.079], [-6.078, 2.944, -7.087], [-9.117, 2.953, -7.072], [-4.554, 1.955, -6.801], [-7.598, 1.96, -6.795], [-10.635, 1.959, -6.786], [-1.522, 1.985, -6.779], [-1.516, 5.224, -6.246], [-10.631, 5.209, -6.268], [-7.585, 5.198, -6.279], [-4.566, 5.21, -6.261], [-10.633, 1.486, -5.021], [-7.596, 1.485, -5.026], [-4.558, 1.488, -5.03], [-1.52, 1.499, -5.017], [-1.519, 4.751, -4.484], [-10.634, 4.751, -4.484], [-7.596, 4.751, -4.484], [-4.557, 4.751, -4.484], [-12.153, 3.757, -4.196], [-9.115, 3.757, -4.196], [-6.076, 3.757, -4.196], [-3.038, 3.757, -4.196], [-12.153, 1.848, -3.866], [-9.115, 1.848, -3.866], [-6.076, 1.848, -3.866], [-3.038, 1.848, -3.866], [-1.519, 6.085, -3.178], [-10.634, 6.085, -3.178], [-7.596, 6.085, -3.178], [-4.557, 6.085, -3.178], [-10.634, 2.013, -2.462], [-7.596, 2.013, -2.462], [-4.557, 2.013, -2.462], [-1.519, 2.013, -2.462], [-10.634, 0.123, -1.775], [-7.596, 0.123, -1.775], [-4.557, 0.123, -1.775], [-1.519, 0.123, -1.775], [-12.153, 4.341, -1.445], [-9.115, 4.341, -1.445], [-6.076, 4.341, -1.445], [-3.038, 4.341, -1.445], [-10.634, 3.348, -1.156], [-7.596, 3.348, -1.156], [-4.557, 3.348, -1.156], [-1.519, 3.348, -1.156], [-12.153, 0.476, -0.616], [-9.115, 0.476, -0.616], [-6.076, 0.476, -0.616], [-3.038, 0.476, -0.616], [-10.634, 2.88, 0.616], [-7.596, 2.88, 0.616], [-4.557, 2.88, 0.616], [-1.519, 2.88, 0.616], [-12.153, 0.008, 1.156], [-9.115, 0.008, 1.156], [-6.076, 0.008, 1.156], [-3.038, 0.008, 1.156], [-12.153, 5.143, 1.445], [-9.115, 5.143, 1.445], [-6.076, 5.143, 1.445], [-3.038, 5.143, 1.445], [-12.153, 3.233, 1.775], [-9.115, 3.233, 1.775], [-6.076, 3.233, 1.775], [-3.038, 3.233, 1.775], [-12.153, 1.343, 2.462], [-9.115, 1.343, 2.462], [-6.076, 1.343, 2.462], [-3.038, 1.343, 2.462], [-10.634, 3.399, 3.178], [-7.596, 3.399, 3.178], [-4.557, 3.399, 3.178], [-1.519, 3.399, 3.178], [-10.634, 1.509, 3.866], [-7.596, 1.509, 3.866], [-4.557, 1.509, 3.866], [-1.519, 1.509, 3.866], [-12.153, 5.727, 4.196], [-9.115, 5.727, 4.196], [-6.076, 5.727, 4.196], [-3.038, 5.727, 4.196], [-10.634, 4.734, 4.484], [-7.596, 4.734, 4.484], [-4.557, 4.734, 4.484], [-1.519, 4.734, 4.484], [-12.154, 1.853, 5.039], [-9.12, 1.854, 5.018], [-6.072, 1.858, 5.01], [-3.031, 1.851, 5.039], [-10.657, 4.244, 6.248], [-7.583, 4.225, 6.226], [-4.524, 4.27, 6.252], [-1.514, 4.279, 6.289], [-6.075, 1.372, 6.775], [-9.106, 1.369, 6.784], [-12.145, 1.387, 6.813], [-3.032, 1.38, 6.816], [-7.592, 0.359, 7.017], [-4.551, 0.386, 7.093], [-10.633, 0.393, 7.132], [-1.504, 0.404, 7.149], [-9.104, 4.579, 7.365], [-6.062, 4.595, 7.382], [-12.146, 4.606, 7.443], [-3.035, 4.612, 7.448], [-6.024, 2.728, 8.028], [-9.14, 2.72, 8.055], [-3.012, 2.699, 8.153], [-12.156, 2.689, 8.176], [-7.589, 4.788, 8.731], [-10.647, 4.764, 8.794], [-4.511, 4.796, 8.802], [-1.489, 4.748, 8.927], [-10.564, 2.859, 9.46], [-4.611, 2.885, 9.519], [-1.545, 2.83, 9.564], [-7.512, 2.951, 9.557], [-7.568, 1.054, 9.645], [-4.547, 0.943, 9.924], [-10.553, 0.955, 9.94], [-1.497, 0.929, 10.022], [-10.52, 6.113, 10.08], [-6.098, -0.002, 10.039], [-4.563, 6.022, 10.2], [-13.606, 6.086, 10.227], [-9.093, 3.213, 10.632], [-6.043, 3.261, 10.633], [-3.078, 3.217, 10.724], [-12.115, 3.158, 10.743], [-9.014, 4.937, 11.935], [-11.802, 2.867, 12.708], [-3.723, 2.845, 12.72], [-4.962, 5.495, 12.725], [-13.238, 6.025, 12.921], [-7.704, 1.544, 13.138], [-1.736, 3.528, 14.246], [-5.639, 1.988, 14.684], [-9.383, 0.098, 14.582], [-7.052, 4.15, 15.925], [-12.279, 4.602, 16.156], [-3.526, 2.647, 16.066], [-7.285, 0.478, 16.135], [-10.652, 2.212, 15.949], [-2.002, 0.149, 15.987], [-8.549, 2.667, 17.596], [-12.126, 0.672, 17.628], [-5.033, 4.78, 17.61], [-9.951, 4.8, 19.029], [-1.326, 2.795, 19.078], [-4.864, 0.744, 19.039], [-10.047, 1.171, 19.273], [-2.982, 5.3, 19.251], [-6.501, 3.261, 19.271], [-7.913, 5.406, 20.668], [-11.442, 3.333, 20.738], [-2.831, 1.27, 20.715], [-7.75, 1.4, 22.154], [-12.929, 5.509, 22.196], [-4.332, 3.392, 21.942]]}}, {"contact_face": "(10-11)", "contact_strains_percent": [2.6, -5.8], "area_angstrom2": 74.5, "formula": "Ga64O96Pd13Te31", "electron_barrier_eV": 1.12, "hole_barrier_eV": 3.06, "interface_energy_J_per_m2": 1.77, "rough_electron_barriers_at_the_semiconductors_upper_and_lower_faces_from_the_field_in_its_middle_eV": [1.18, 1.06], "k_mesh": [4, 2, 1], "largest_force_eV_per_angstrom": 0.095, "relaxation_settled": true, "thickest_mixed_layer_angstrom": 0.0, "contact_atoms": 44, "contact_atoms_over_3.6_angstrom_from_the_semiconductors": 30, "structure_from_the_learned_potential": {"lattice_angstrom": [[-1.519, 6.128, 0.0], [-12.153, 0.0, 0.0], [-2.441, 2.14, 38.342]], "species": ["Te", "Te", "Te", "Pd", "Pd", "Pd", "Te", "Te", "Te", "Te", "Te", "Pd", "Te", "O", "O", "O", "O", "Ga", "Ga", "Ga", "Ga", "O", "O", "O", "O", "Ga", "Ga", "Ga", "Ga", "O", "O", "O", "O", "O", "O", "O", "O", "Ga", "Ga", "Ga", "Ga", "O", "O", "O", "O", "Ga", "Ga", "Ga", "Ga", "O", "O", "O", "O", "O", "O", "O", "O", "Ga", "Ga", "Ga", "Ga", "O", "O", "O", "O", "Ga", "Ga", "Ga", "Ga", "O", "O", "O", "O", "O", "O", "O", "O", "Ga", "Ga", "Ga", "Ga", "O", "O", "O", "O", "Ga", "Ga", "Ga", "Ga", "O", "O", "O", "O", "O", "O", "O", "O", "Ga", "Ga", "Ga", "Ga", "O", "O", "O", "O", "Ga", "Ga", "Ga", "Ga", "O", "O", "O", "O", "O", "O", "O", "O", "Ga", "Ga", "Ga", "Ga", "O", "O", "O", "O", "Ga", "Ga", "Ga", "Ga", "O", "O", "O", "O", "O", "O", "O", "O", "Ga", "Ga", "Ga", "Ga", "O", "O", "O", "O", "Ga", "Ga", "Ga", "Ga", "O", "O", "O", "O", "O", "O", "O", "O", "Ga", "Ga", "Ga", "Ga", "O", "O", "O", "O", "Ga", "Ga", "Ga", "Ga", "O", "O", "O", "O", "Te", "Te", "Te", "Te", "Te", "Te", "Te", "Pd", "Pd", "Pd", "Te", "Te", "Te", "Te", "Te", "Te", "Pd", "Pd", "Pd", "Te", "Te", "Te", "Te", "Te", "Te", "Pd", "Pd", "Pd", "Te", "Te", "Te"], "cartesian_positions_angstrom": [[-12.03, 4.096, -15.968], [-8.036, 4.03, -15.93], [-4.011, 4.094, -15.862], [-8.2, 1.516, -14.784], [-4.156, 1.579, -14.609], [-12.242, 0.731, -14.353], [-6.253, 1.788, -13.069], [-10.184, 0.809, -12.749], [-2.079, 0.501, -12.696], [-1.82, 3.561, -12.725], [-10.224, 3.688, -12.658], [-4.442, 3.871, -12.71], [-6.773, 4.819, -12.069], [-10.603, 0.209, -10.787], [-1.56, 0.213, -10.741], [-4.626, 0.108, -10.698], [-7.58, 0.026, -10.646], [-4.541, 3.36, -10.255], [-1.537, 3.321, -10.144], [-10.577, 3.378, -10.111], [-7.53, 3.355, -10.005], [-12.126, 2.38, -9.926], [-9.05, 2.369, -9.86], [-3.065, 2.329, -9.842], [-6.022, 2.341, -9.812], [-9.042, 0.425, -9.562], [-12.128, 0.483, -9.55], [-6.152, 0.439, -9.504], [-3.08, 0.435, -9.477], [-1.52, 4.712, -8.919], [-4.535, 4.678, -8.899], [-10.667, 4.682, -8.814], [-7.587, 4.681, -8.724], [-10.633, 0.624, -8.162], [-1.506, 0.614, -8.149], [-4.548, 0.605, -8.106], [-7.603, 0.622, -8.057], [-12.15, 4.854, -7.426], [-3.038, 4.842, -7.443], [-6.083, 4.856, -7.384], [-9.114, 4.873, -7.366], [-12.159, 2.93, -7.148], [-9.124, 2.952, -7.098], [-3.029, 2.936, -7.131], [-6.077, 2.947, -7.09], [-10.637, 1.94, -6.813], [-1.518, 1.937, -6.803], [-4.556, 1.954, -6.804], [-7.602, 1.963, -6.771], [-1.52, 5.201, -6.29], [-10.652, 5.224, -6.259], [-7.592, 5.245, -6.235], [-4.542, 5.208, -6.28], [-10.639, 1.48, -5.041], [-7.599, 1.48, -5.016], [-4.552, 1.486, -5.035], [-1.518, 1.476, -5.037], [-1.519, 4.751, -4.484], [-10.634, 4.751, -4.484], [-7.596, 4.751, -4.484], [-4.557, 4.751, -4.484], [-12.153, 3.757, -4.196], [-9.115, 3.757, -4.196], [-6.076, 3.757, -4.196], [-3.038, 3.757, -4.196], [-12.153, 1.848, -3.866], [-9.115, 1.848, -3.866], [-6.076, 1.848, -3.866], [-3.038, 1.848, -3.866], [-1.519, 6.085, -3.178], [-10.634, 6.085, -3.178], [-7.596, 6.085, -3.178], [-4.557, 6.085, -3.178], [-10.634, 2.013, -2.462], [-7.596, 2.013, -2.462], [-4.557, 2.013, -2.462], [-1.519, 2.013, -2.462], [-10.634, 0.123, -1.775], [-7.596, 0.123, -1.775], [-4.557, 0.123, -1.775], [-1.519, 0.123, -1.775], [-12.153, 4.341, -1.445], [-9.115, 4.341, -1.445], [-6.076, 4.341, -1.445], [-3.038, 4.341, -1.445], [-10.634, 3.348, -1.156], [-7.596, 3.348, -1.156], [-4.557, 3.348, -1.156], [-1.519, 3.348, -1.156], [-12.153, 0.476, -0.616], [-9.115, 0.476, -0.616], [-6.076, 0.476, -0.616], [-3.038, 0.476, -0.616], [-10.634, 2.88, 0.616], [-7.596, 2.88, 0.616], [-4.557, 2.88, 0.616], [-1.519, 2.88, 0.616], [-12.153, 0.008, 1.156], [-9.115, 0.008, 1.156], [-6.076, 0.008, 1.156], [-3.038, 0.008, 1.156], [-12.153, 5.143, 1.445], [-9.115, 5.143, 1.445], [-6.076, 5.143, 1.445], [-3.038, 5.143, 1.445], [-12.153, 3.233, 1.775], [-9.115, 3.233, 1.775], [-6.076, 3.233, 1.775], [-3.038, 3.233, 1.775], [-12.153, 1.343, 2.462], [-9.115, 1.343, 2.462], [-6.076, 1.343, 2.462], [-3.038, 1.343, 2.462], [-10.634, 3.399, 3.178], [-7.596, 3.399, 3.178], [-4.557, 3.399, 3.178], [-1.519, 3.399, 3.178], [-10.634, 1.509, 3.866], [-7.596, 1.509, 3.866], [-4.557, 1.509, 3.866], [-1.519, 1.509, 3.866], [-12.153, 5.727, 4.196], [-9.115, 5.727, 4.196], [-6.076, 5.727, 4.196], [-3.038, 5.727, 4.196], [-10.634, 4.734, 4.484], [-7.596, 4.734, 4.484], [-4.557, 4.734, 4.484], [-1.519, 4.734, 4.484], [-12.149, 1.874, 5.044], [-9.118, 1.876, 5.041], [-6.079, 1.87, 5.026], [-3.035, 1.874, 5.024], [-10.636, 4.286, 6.288], [-7.61, 4.261, 6.26], [-4.555, 4.247, 6.242], [-1.504, 4.272, 6.263], [-3.038, 1.401, 6.788], [-6.074, 1.406, 6.793], [-9.11, 1.424, 6.813], [-12.152, 1.412, 6.817], [-4.558, 0.4, 7.096], [-7.601, 0.417, 7.125], [-1.514, 0.407, 7.118], [-10.625, 0.431, 7.16], [-3.044, 4.607, 7.382], [-6.072, 4.608, 7.38], [-12.158, 4.636, 7.423], [-9.108, 4.634, 7.421], [-6.092, 2.747, 8.078], [-3.018, 2.74, 8.076], [-12.148, 2.737, 8.161], [-9.127, 2.744, 8.158], [-4.557, 4.815, 8.761], [-1.483, 4.81, 8.823], [-7.627, 4.814, 8.818], [-10.642, 4.782, 8.917], [-7.514, 2.932, 9.526], [-10.636, 2.89, 9.533], [-1.6, 2.925, 9.524], [-4.557, 2.978, 9.641], [-7.604, 1.005, 9.882], [-4.556, 1.019, 9.86], [-10.648, 1.001, 9.967], [-1.508, 1.0, 9.906], [-4.564, 6.142, 10.019], [-7.588, 6.15, 10.09], [-9.111, 0.015, 10.161], [-1.534, 6.097, 10.13], [-3.024, 3.332, 10.664], [-6.085, 3.31, 10.675], [-12.183, 3.236, 10.753], [-9.086, 3.207, 10.75], [-4.588, 5.669, 12.606], [-7.587, 5.697, 12.682], [-1.533, 5.653, 12.76], [-8.568, 2.816, 12.704], [-10.61, 5.921, 12.833], [-12.608, 2.731, 12.702], [-4.542, 2.894, 13.056], [-10.6, 3.387, 14.344], [-2.479, 3.344, 14.659], [-6.544, 3.268, 14.731], [-4.506, 3.98, 16.363], [-8.662, 3.884, 16.177], [-12.519, 3.953, 16.182], [-12.301, 7.031, 15.974], [-8.261, 7.009, 16.021], [-4.154, 7.072, 16.008], [-8.765, 1.472, 17.673], [-0.617, 1.492, 17.688], [-4.683, 1.476, 17.682], [-6.378, 5.117, 19.049], [-10.471, 5.102, 19.062], [-2.393, 5.101, 19.052], [-6.744, 1.997, 19.37], [-10.73, 2.068, 19.382], [-2.648, 2.029, 19.339], [-12.494, 5.666, 20.708], [-4.372, 5.658, 20.776], [-8.439, 5.648, 20.739], [-8.532, 3.128, 22.003], [-12.781, 3.017, 22.148], [-4.512, 3.079, 22.234]]}, "structure_relaxed_in_r2scan": {"lattice_angstrom": [[-1.519, 6.128, 0.0], [-12.153, 0.0, 0.0], [-2.609, 2.256, 38.592]], "species": ["Te", "Te", "Te", "Pd", "Pd", "Pd", "Te", "Te", "Te", "Te", "Te", "Pd", "Te", "O", "O", "O", "O", "Ga", "Ga", "Ga", "Ga", "O", "O", "O", "O", "Ga", "Ga", "Ga", "Ga", "O", "O", "O", "O", "O", "O", "O", "O", "Ga", "Ga", "Ga", "Ga", "O", "O", "O", "O", "Ga", "Ga", "Ga", "Ga", "O", "O", "O", "O", "O", "O", "O", "O", "Ga", "Ga", "Ga", "Ga", "O", "O", "O", "O", "Ga", "Ga", "Ga", "Ga", "O", "O", "O", "O", "O", "O", "O", "O", "Ga", "Ga", "Ga", "Ga", "O", "O", "O", "O", "Ga", "Ga", "Ga", "Ga", "O", "O", "O", "O", "O", "O", "O", "O", "Ga", "Ga", "Ga", "Ga", "O", "O", "O", "O", "Ga", "Ga", "Ga", "Ga", "O", "O", "O", "O", "O", "O", "O", "O", "Ga", "Ga", "Ga", "Ga", "O", "O", "O", "O", "Ga", "Ga", "Ga", "Ga", "O", "O", "O", "O", "O", "O", "O", "O", "Ga", "Ga", "Ga", "Ga", "O", "O", "O", "O", "Ga", "Ga", "Ga", "Ga", "O", "O", "O", "O", "O", "O", "O", "O", "Ga", "Ga", "Ga", "Ga", "O", "O", "O", "O", "Ga", "Ga", "Ga", "Ga", "O", "O", "O", "O", "Te", "Te", "Te", "Te", "Te", "Te", "Te", "Pd", "Pd", "Pd", "Te", "Te", "Te", "Te", "Te", "Te", "Pd", "Pd", "Pd", "Te", "Te", "Te", "Te", "Te", "Te", "Pd", "Pd", "Pd", "Te", "Te", "Te"], "cartesian_positions_angstrom": [[-11.906, 3.886, -16.106], [-7.896, 3.866, -16.05], [-3.876, 4.015, -16.06], [-8.158, 1.293, -14.827], [-4.133, 1.668, -14.714], [-12.156, 0.511, -14.314], [-6.19, 1.696, -13.155], [-10.034, 0.64, -12.8], [-2.009, 0.394, -12.67], [-1.85, 3.445, -12.771], [-10.343, 4.019, -12.741], [-4.461, 3.864, -12.706], [-6.748, 4.876, -12.042], [-10.597, 0.136, -10.711], [-1.563, 0.203, -10.707], [-4.633, 0.111, -10.667], [-7.578, 0.1, -10.612], [-4.565, 3.384, -10.245], [-1.544, 3.329, -10.161], [-10.612, 3.45, -10.188], [-7.565, 3.379, -10.026], [-12.125, 2.395, -9.947], [-9.101, 2.411, -9.936], [-3.083, 2.344, -9.84], [-6.051, 2.37, -9.794], [-9.067, 0.456, -9.56], [-12.103, 0.489, -9.561], [-6.163, 0.479, -9.468], [-3.076, 0.457, -9.453], [-1.537, 4.707, -8.9], [-4.548, 4.696, -8.862], [-10.656, 4.691, -8.802], [-7.599, 4.695, -8.718], [-10.641, 0.637, -8.136], [-1.506, 0.633, -8.143], [-4.557, 0.627, -8.097], [-7.617, 0.646, -8.038], [-12.15, 4.87, -7.437], [-3.035, 4.858, -7.449], [-6.087, 4.871, -7.39], [-9.126, 4.885, -7.382], [-12.163, 2.95, -7.13], [-9.125, 2.966, -7.092], [-3.033, 2.951, -7.11], [-6.078, 2.966, -7.064], [-10.64, 1.963, -6.814], [-1.518, 1.954, -6.806], [-4.558, 1.974, -6.799], [-7.605, 1.987, -6.764], [-1.521, 5.2, -6.281], [-10.654, 5.221, -6.251], [-7.598, 5.244, -6.231], [-4.545, 5.212, -6.27], [-10.638, 1.501, -5.036], [-7.599, 1.497, -5.008], [-4.554, 1.498, -5.028], [-1.518, 1.492, -5.033], [-1.519, 4.751, -4.484], [-10.634, 4.751, -4.484], [-7.596, 4.751, -4.484], [-4.557, 4.751, -4.484], [-12.153, 3.757, -4.196], [-9.115, 3.757, -4.196], [-6.076, 3.757, -4.196], [-3.038, 3.757, -4.196], [-12.153, 1.848, -3.866], [-9.115, 1.848, -3.866], [-6.076, 1.848, -3.866], [-3.038, 1.848, -3.866], [-1.519, 6.085, -3.178], [-10.634, 6.085, -3.178], [-7.596, 6.085, -3.178], [-4.557, 6.085, -3.178], [-10.634, 2.013, -2.462], [-7.596, 2.013, -2.462], [-4.557, 2.013, -2.462], [-1.519, 2.013, -2.462], [-10.634, 0.123, -1.775], [-7.596, 0.123, -1.775], [-4.557, 0.123, -1.775], [-1.519, 0.123, -1.775], [-12.153, 4.341, -1.445], [-9.115, 4.341, -1.445], [-6.076, 4.341, -1.445], [-3.038, 4.341, -1.445], [-10.634, 3.348, -1.156], [-7.596, 3.348, -1.156], [-4.557, 3.348, -1.156], [-1.519, 3.348, -1.156], [-12.153, 0.476, -0.616], [-9.115, 0.476, -0.616], [-6.076, 0.476, -0.616], [-3.038, 0.476, -0.616], [-10.634, 2.88, 0.616], [-7.596, 2.88, 0.616], [-4.557, 2.88, 0.616], [-1.519, 2.88, 0.616], [-12.153, 0.008, 1.156], [-9.115, 0.008, 1.156], [-6.076, 0.008, 1.156], [-3.038, 0.008, 1.156], [-12.153, 5.143, 1.445], [-9.115, 5.143, 1.445], [-6.076, 5.143, 1.445], [-3.038, 5.143, 1.445], [-12.153, 3.233, 1.775], [-9.115, 3.233, 1.775], [-6.076, 3.233, 1.775], [-3.038, 3.233, 1.775], [-12.153, 1.343, 2.462], [-9.115, 1.343, 2.462], [-6.076, 1.343, 2.462], [-3.038, 1.343, 2.462], [-10.634, 3.399, 3.178], [-7.596, 3.399, 3.178], [-4.557, 3.399, 3.178], [-1.519, 3.399, 3.178], [-10.634, 1.509, 3.866], [-7.596, 1.509, 3.866], [-4.557, 1.509, 3.866], [-1.519, 1.509, 3.866], [-12.153, 5.727, 4.196], [-9.115, 5.727, 4.196], [-6.076, 5.727, 4.196], [-3.038, 5.727, 4.196], [-10.634, 4.734, 4.484], [-7.596, 4.734, 4.484], [-4.557, 4.734, 4.484], [-1.519, 4.734, 4.484], [-12.15, 1.856, 5.039], [-9.118, 1.86, 5.034], [-6.079, 1.856, 5.019], [-3.036, 1.856, 5.018], [-10.638, 4.281, 6.28], [-7.611, 4.255, 6.25], [-4.554, 4.244, 6.234], [-1.502, 4.268, 6.255], [-3.04, 1.382, 6.786], [-6.076, 1.389, 6.792], [-9.112, 1.408, 6.814], [-12.153, 1.398, 6.82], [-4.56, 0.382, 7.067], [-7.602, 0.398, 7.097], [-1.514, 0.391, 7.1], [-10.627, 0.412, 7.136], [-3.041, 4.592, 7.384], [-6.075, 4.594, 7.382], [-12.155, 4.618, 7.43], [-9.109, 4.617, 7.424], [-6.091, 2.736, 8.065], [-3.017, 2.726, 8.061], [-12.147, 2.726, 8.153], [-9.134, 2.736, 8.142], [-4.555, 4.805, 8.75], [-1.489, 4.794, 8.808], [-7.617, 4.801, 8.802], [-10.642, 4.774, 8.909], [-7.514, 2.921, 9.531], [-10.624, 2.885, 9.541], [-1.594, 2.906, 9.522], [-4.554, 2.957, 9.612], [-7.611, 0.993, 9.826], [-4.557, 1.003, 9.807], [-10.664, 0.99, 9.927], [-1.512, 0.983, 9.886], [-4.571, 6.127, 10.024], [-7.596, 6.15, 10.076], [-9.119, 0.015, 10.171], [-1.54, 6.079, 10.126], [-3.03, 3.307, 10.64], [-6.068, 3.272, 10.661], [-12.182, 3.216, 10.744], [-9.066, 3.182, 10.736], [-4.655, 5.708, 12.61], [-7.608, 5.736, 12.652], [-1.606, 5.595, 12.758], [-8.506, 2.916, 12.744], [-10.63, 6.049, 12.815], [-12.49, 2.77, 12.731], [-4.494, 2.914, 13.059], [-10.526, 3.48, 14.368], [-2.401, 3.31, 14.611], [-6.443, 3.276, 14.782], [-4.367, 4.044, 16.278], [-8.57, 3.978, 16.15], [-12.458, 4.007, 16.153], [-12.274, 7.052, 16.041], [-8.24, 7.022, 16.064], [-4.12, 7.051, 16.067], [-8.74, 1.508, 17.708], [-0.596, 1.493, 17.744], [-4.665, 1.475, 17.708], [-6.443, 5.026, 19.209], [-10.506, 5.063, 19.187], [-2.399, 5.078, 19.185], [-6.703, 2.038, 19.358], [-10.718, 2.101, 19.432], [-2.641, 2.049, 19.377], [-12.51, 5.641, 20.82], [-4.408, 5.644, 20.867], [-8.484, 5.606, 20.863], [-8.652, 3.023, 22.265], [-12.893, 2.902, 22.438], [-4.612, 3.109, 22.508]]}}, {"contact_face": "(01-11)", "contact_strains_percent": [1.6, -4.9], "area_angstrom2": 74.5, "formula": "Ga64O96Pd14Te31", "electron_barrier_eV": 1.04, "hole_barrier_eV": 3.15, "interface_energy_J_per_m2": 1.65, "rough_electron_barriers_at_the_semiconductors_upper_and_lower_faces_from_the_field_in_its_middle_eV": [0.72, 1.36], "k_mesh": [4, 2, 1], "largest_force_eV_per_angstrom": 0.082, "relaxation_settled": true, "thickest_mixed_layer_angstrom": 0.0, "contact_atoms": 45, "contact_atoms_over_3.6_angstrom_from_the_semiconductors": 28, "structure_from_the_learned_potential": {"lattice_angstrom": [[-1.519, 6.128, 0.0], [-12.153, 0.0, 0.0], [1.474, -4.233, 39.509]], "species": ["Te", "Pd", "Pd", "Pd", "Te", "Te", "Pd", "Te", "Te", "Te", "Pd", "Te", "Pd", "Te", "Te", "O", "O", "O", "O", "Ga", "Ga", "Ga", "Ga", "O", "O", "O", "O", "Ga", "Ga", "Ga", "Ga", "O", "O", "O", "O", "O", "O", "O", "O", "Ga", "Ga", "Ga", "Ga", "O", "O", "O", "O", "Ga", "Ga", "Ga", "Ga", "O", "O", "O", "O", "O", "O", "O", "O", "Ga", "Ga", "Ga", "Ga", "O", "O", "O", "O", "Ga", "Ga", "Ga", "Ga", "O", "O", "O", "O", "O", "O", "O", "O", "Ga", "Ga", "Ga", "Ga", "O", "O", "O", "O", "Ga", "Ga", "Ga", "Ga", "O", "O", "O", "O", "O", "O", "O", "O", "Ga", "Ga", "Ga", "Ga", "O", "O", "O", "O", "Ga", "Ga", "Ga", "Ga", "O", "O", "O", "O", "O", "O", "O", "O", "Ga", "Ga", "Ga", "Ga", "O", "O", "O", "O", "Ga", "Ga", "Ga", "Ga", "O", "O", "O", "O", "O", "O", "O", "O", "Ga", "Ga", "Ga", "Ga", "O", "O", "O", "O", "Ga", "Ga", "Ga", "Ga", "O", "O", "O", "O", "O", "O", "O", "O", "Ga", "Ga", "Ga", "Ga", "O", "O", "O", "O", "Ga", "Ga", "Ga", "Ga", "O", "O", "O", "O", "Te", "Te", "Pd", "Te", "Te", "Pd", "Te", "Te", "Te", "Te", "Te", "Pd", "Pd", "Pd", "Te", "Te", "Te", "Te", "Te", "Te", "Pd", "Pd", "Pd", "Te", "Te", "Te", "Te", "Te", "Te", "Te"], "cartesian_positions_angstrom": [[-2.01, 3.614, -22.05], [-4.593, 6.766, -16.148], [-10.977, 2.531, -15.955], [-7.755, 4.801, -16.942], [-9.866, 4.87, -15.369], [-5.552, 0.848, -15.385], [-1.675, 2.643, -12.735], [-11.386, 2.006, -13.402], [-2.505, 0.27, -13.587], [-4.229, 3.229, -12.818], [-5.046, 0.432, -12.8], [-7.565, 3.895, -12.674], [-10.206, 4.262, -12.639], [-7.641, 0.636, -12.474], [-12.638, 5.03, -12.219], [-4.611, 0.128, -10.704], [-1.469, 0.019, -10.722], [-10.688, 0.142, -10.657], [-7.609, 0.235, -10.562], [-10.594, 3.414, -10.25], [-4.503, 3.336, -10.145], [-7.574, 3.386, -10.082], [-1.472, 3.334, -10.114], [-2.984, 2.349, -9.812], [-6.059, 2.39, -9.866], [-12.086, 2.38, -9.894], [-9.109, 2.369, -9.921], [-2.99, 0.377, -9.721], [-12.249, 0.456, -9.524], [-5.995, 0.491, -9.447], [-9.158, 0.492, -9.393], [-10.628, 4.693, -8.866], [-4.57, 4.679, -8.863], [-7.608, 4.707, -8.808], [-1.492, 4.669, -8.813], [-4.554, 0.616, -8.103], [-7.599, 0.64, -8.078], [-1.505, 0.604, -8.092], [-10.631, 0.628, -8.104], [-9.117, 4.854, -7.409], [-6.063, 4.87, -7.405], [-3.032, 4.86, -7.416], [-12.167, 4.843, -7.413], [-3.04, 2.943, -7.102], [-6.079, 2.951, -7.115], [-9.124, 2.943, -7.131], [-12.162, 2.939, -7.118], [-4.557, 1.952, -6.8], [-1.527, 1.936, -6.797], [-10.642, 1.961, -6.789], [-7.6, 1.976, -6.775], [-1.514, 5.229, -6.256], [-10.638, 5.204, -6.273], [-7.6, 5.205, -6.266], [-4.55, 5.222, -6.268], [-10.63, 1.487, -5.026], [-7.598, 1.485, -5.022], [-4.562, 1.476, -5.028], [-1.52, 1.475, -5.024], [-1.519, 4.751, -4.484], [-10.634, 4.751, -4.484], [-7.596, 4.751, -4.484], [-4.557, 4.751, -4.484], [-12.153, 3.757, -4.196], [-9.115, 3.757, -4.196], [-6.076, 3.757, -4.196], [-3.038, 3.757, -4.196], [-12.153, 1.848, -3.866], [-9.115, 1.848, -3.866], [-6.076, 1.848, -3.866], [-3.038, 1.848, -3.866], [-1.519, 6.085, -3.178], [-10.634, 6.085, -3.178], [-7.596, 6.085, -3.178], [-4.557, 6.085, -3.178], [-10.634, 2.013, -2.462], [-7.596, 2.013, -2.462], [-4.557, 2.013, -2.462], [-1.519, 2.013, -2.462], [-10.634, 0.123, -1.775], [-7.596, 0.123, -1.775], [-4.557, 0.123, -1.775], [-1.519, 0.123, -1.775], [-12.153, 4.341, -1.445], [-9.115, 4.341, -1.445], [-6.076, 4.341, -1.445], [-3.038, 4.341, -1.445], [-10.634, 3.348, -1.156], [-7.596, 3.348, -1.156], [-4.557, 3.348, -1.156], [-1.519, 3.348, -1.156], [-12.153, 0.476, -0.616], [-9.115, 0.476, -0.616], [-6.076, 0.476, -0.616], [-3.038, 0.476, -0.616], [-10.634, 2.88, 0.616], [-7.596, 2.88, 0.616], [-4.557, 2.88, 0.616], [-1.519, 2.88, 0.616], [-12.153, 0.008, 1.156], [-9.115, 0.008, 1.156], [-6.076, 0.008, 1.156], [-3.038, 0.008, 1.156], [-12.153, 5.143, 1.445], [-9.115, 5.143, 1.445], [-6.076, 5.143, 1.445], [-3.038, 5.143, 1.445], [-12.153, 3.233, 1.775], [-9.115, 3.233, 1.775], [-6.076, 3.233, 1.775], [-3.038, 3.233, 1.775], [-12.153, 1.343, 2.462], [-9.115, 1.343, 2.462], [-6.076, 1.343, 2.462], [-3.038, 1.343, 2.462], [-10.634, 3.399, 3.178], [-7.596, 3.399, 3.178], [-4.557, 3.399, 3.178], [-1.519, 3.399, 3.178], [-10.634, 1.509, 3.866], [-7.596, 1.509, 3.866], [-4.557, 1.509, 3.866], [-1.519, 1.509, 3.866], [-12.153, 5.727, 4.196], [-9.115, 5.727, 4.196], [-6.076, 5.727, 4.196], [-3.038, 5.727, 4.196], [-10.634, 4.734, 4.484], [-7.596, 4.734, 4.484], [-4.557, 4.734, 4.484], [-1.519, 4.734, 4.484], [-12.152, 1.875, 5.044], [-9.121, 1.876, 5.026], [-6.07, 1.879, 5.024], [-3.033, 1.876, 5.049], [-10.637, 4.285, 6.272], [-7.604, 4.283, 6.27], [-4.559, 4.297, 6.28], [-1.526, 4.264, 6.274], [-6.073, 1.399, 6.777], [-12.146, 1.402, 6.799], [-3.04, 1.395, 6.807], [-9.118, 1.392, 6.778], [-7.592, 0.41, 7.1], [-10.632, 0.414, 7.121], [-1.516, 0.434, 7.153], [-4.56, 0.415, 7.14], [-3.044, 4.645, 7.416], [-12.154, 4.637, 7.415], [-9.12, 4.637, 7.414], [-6.078, 4.634, 7.423], [-12.157, 2.717, 8.15], [-3.055, 2.744, 8.126], [-6.089, 2.726, 8.093], [-9.14, 2.733, 8.085], [-1.52, 4.786, 8.826], [-7.574, 4.792, 8.815], [-10.663, 4.809, 8.845], [-4.546, 4.784, 8.908], [-4.555, 2.877, 9.471], [-7.641, 2.858, 9.456], [-1.49, 2.888, 9.501], [-10.605, 2.916, 9.531], [-7.633, 0.948, 9.849], [-4.571, 0.988, 9.914], [-10.718, 0.982, 9.896], [-1.581, 1.026, 9.937], [-1.603, 6.128, 10.103], [-7.625, 6.103, 10.134], [-10.692, 6.124, 10.171], [-4.603, 6.09, 10.291], [-6.114, 3.123, 10.61], [-12.083, 3.294, 10.774], [-2.983, 3.206, 10.708], [-9.081, 3.243, 10.612], [-2.569, 4.61, 12.102], [-6.139, 2.895, 12.622], [-5.002, 5.326, 12.668], [-7.645, 5.669, 12.73], [-9.469, -0.039, 12.785], [-8.868, 2.92, 12.67], [-11.479, 3.209, 12.765], [-2.975, 1.547, 13.719], [-8.948, 2.545, 15.244], [-5.466, 3.918, 15.568], [-12.508, 0.591, 14.759], [-11.478, 2.77, 15.989], [-7.916, 4.734, 16.258], [-2.728, 0.275, 16.036], [-8.984, -0.97, 16.734], [-1.803, 2.76, 17.09], [-5.219, 0.982, 16.921], [-2.861, 0.674, 20.047], [-7.559, 4.836, 18.946], [-10.981, 2.533, 18.876], [-5.381, 1.185, 19.708], [-8.642, -1.051, 19.469], [-1.344, 2.924, 19.816], [-11.046, 0.488, 22.775], [-11.28, -0.548, 20.168], [-3.964, 3.358, 20.812], [-7.873, 1.427, 20.431], [-3.642, -0.141, 22.663], [-7.465, -1.762, 21.804], [-0.639, 2.792, 22.446]]}, "structure_relaxed_in_r2scan": {"lattice_angstrom": [[-1.519, 6.128, 0.0], [-12.153, 0.0, 0.0], [0.728, -3.295, 39.122]], "species": ["Te", "Pd", "Pd", "Pd", "Te", "Te", "Pd", "Te", "Te", "Te", "Pd", "Te", "Pd", "Te", "Te", "O", "O", "O", "O", "Ga", "Ga", "Ga", "Ga", "O", "O", "O", "O", "Ga", "Ga", "Ga", "Ga", "O", "O", "O", "O", "O", "O", "O", "O", "Ga", "Ga", "Ga", "Ga", "O", "O", "O", "O", "Ga", "Ga", "Ga", "Ga", "O", "O", "O", "O", "O", "O", "O", "O", "Ga", "Ga", "Ga", "Ga", "O", "O", "O", "O", "Ga", "Ga", "Ga", "Ga", "O", "O", "O", "O", "O", "O", "O", "O", "Ga", "Ga", "Ga", "Ga", "O", "O", "O", "O", "Ga", "Ga", "Ga", "Ga", "O", "O", "O", "O", "O", "O", "O", "O", "Ga", "Ga", "Ga", "Ga", "O", "O", "O", "O", "Ga", "Ga", "Ga", "Ga", "O", "O", "O", "O", "O", "O", "O", "O", "Ga", "Ga", "Ga", "Ga", "O", "O", "O", "O", "Ga", "Ga", "Ga", "Ga", "O", "O", "O", "O", "O", "O", "O", "O", "Ga", "Ga", "Ga", "Ga", "O", "O", "O", "O", "Ga", "Ga", "Ga", "Ga", "O", "O", "O", "O", "O", "O", "O", "O", "Ga", "Ga", "Ga", "Ga", "O", "O", "O", "O", "Ga", "Ga", "Ga", "Ga", "O", "O", "O", "O", "Te", "Te", "Pd", "Te", "Te", "Pd", "Te", "Te", "Te", "Te", "Te", "Pd", "Pd", "Pd", "Te", "Te", "Te", "Te", "Te", "Te", "Pd", "Pd", "Pd", "Te", "Te", "Te", "Te", "Te", "Te", "Te"], "cartesian_positions_angstrom": [[-1.547, 2.95, -21.752], [-4.312, 6.314, -16.09], [-11.416, 2.35, -16.227], [-7.898, 4.336, -16.32], [-10.375, 4.86, -15.589], [-5.378, 0.511, -15.419], [-1.744, 2.636, -13.15], [-11.402, 1.983, -13.582], [-2.541, 0.007, -13.42], [-4.282, 3.275, -12.838], [-5.106, 0.319, -12.809], [-7.707, 3.768, -12.717], [-10.323, 4.277, -12.728], [-7.709, 0.551, -12.516], [-12.719, 4.996, -12.129], [-4.634, 0.162, -10.701], [-1.507, 0.044, -10.671], [-10.714, 0.206, -10.652], [-7.631, 0.282, -10.587], [-10.625, 3.461, -10.302], [-4.513, 3.381, -10.163], [-7.605, 3.394, -10.114], [-1.465, 3.411, -10.105], [-2.977, 2.397, -9.894], [-6.063, 2.426, -9.861], [-12.107, 2.407, -9.881], [-9.152, 2.406, -9.876], [-3.033, 0.427, -9.69], [-12.261, 0.512, -9.511], [-6.02, 0.522, -9.457], [-9.191, 0.523, -9.411], [-10.639, 4.736, -8.864], [-4.584, 4.7, -8.845], [-7.628, 4.728, -8.823], [-1.513, 4.708, -8.766], [-4.559, 0.648, -8.102], [-7.602, 0.664, -8.093], [-1.523, 0.65, -8.08], [-10.644, 0.654, -8.082], [-9.126, 4.881, -7.43], [-6.071, 4.89, -7.422], [-3.04, 4.902, -7.416], [-12.17, 4.878, -7.415], [-3.047, 2.984, -7.092], [-6.079, 2.974, -7.094], [-9.118, 2.972, -7.098], [-12.164, 2.973, -7.085], [-4.556, 1.982, -6.8], [-1.534, 1.982, -6.794], [-10.645, 1.996, -6.791], [-7.597, 1.992, -6.782], [-1.522, 5.242, -6.24], [-10.638, 5.217, -6.263], [-7.6, 5.22, -6.26], [-4.562, 5.228, -6.257], [-10.632, 1.506, -5.023], [-7.597, 1.5, -5.02], [-4.56, 1.503, -5.026], [-1.523, 1.507, -5.02], [-1.519, 4.751, -4.484], [-10.634, 4.751, -4.484], [-7.596, 4.751, -4.484], [-4.557, 4.751, -4.484], [-12.153, 3.757, -4.196], [-9.115, 3.757, -4.196], [-6.076, 3.757, -4.196], [-3.038, 3.757, -4.196], [-12.153, 1.848, -3.866], [-9.115, 1.848, -3.866], [-6.076, 1.848, -3.866], [-3.038, 1.848, -3.866], [-1.519, 6.085, -3.178], [-10.634, 6.085, -3.178], [-7.596, 6.085, -3.178], [-4.557, 6.085, -3.178], [-10.634, 2.013, -2.462], [-7.596, 2.013, -2.462], [-4.557, 2.013, -2.462], [-1.519, 2.013, -2.462], [-10.634, 0.123, -1.775], [-7.596, 0.123, -1.775], [-4.557, 0.123, -1.775], [-1.519, 0.123, -1.775], [-12.153, 4.341, -1.445], [-9.115, 4.341, -1.445], [-6.076, 4.341, -1.445], [-3.038, 4.341, -1.445], [-10.634, 3.348, -1.156], [-7.596, 3.348, -1.156], [-4.557, 3.348, -1.156], [-1.519, 3.348, -1.156], [-12.153, 0.476, -0.616], [-9.115, 0.476, -0.616], [-6.076, 0.476, -0.616], [-3.038, 0.476, -0.616], [-10.634, 2.88, 0.616], [-7.596, 2.88, 0.616], [-4.557, 2.88, 0.616], [-1.519, 2.88, 0.616], [-12.153, 0.008, 1.156], [-9.115, 0.008, 1.156], [-6.076, 0.008, 1.156], [-3.038, 0.008, 1.156], [-12.153, 5.143, 1.445], [-9.115, 5.143, 1.445], [-6.076, 5.143, 1.445], [-3.038, 5.143, 1.445], [-12.153, 3.233, 1.775], [-9.115, 3.233, 1.775], [-6.076, 3.233, 1.775], [-3.038, 3.233, 1.775], [-12.153, 1.343, 2.462], [-9.115, 1.343, 2.462], [-6.076, 1.343, 2.462], [-3.038, 1.343, 2.462], [-10.634, 3.399, 3.178], [-7.596, 3.399, 3.178], [-4.557, 3.399, 3.178], [-1.519, 3.399, 3.178], [-10.634, 1.509, 3.866], [-7.596, 1.509, 3.866], [-4.557, 1.509, 3.866], [-1.519, 1.509, 3.866], [-12.153, 5.727, 4.196], [-9.115, 5.727, 4.196], [-6.076, 5.727, 4.196], [-3.038, 5.727, 4.196], [-10.634, 4.734, 4.484], [-7.596, 4.734, 4.484], [-4.557, 4.734, 4.484], [-1.519, 4.734, 4.484], [-12.153, 1.867, 5.03], [-9.114, 1.872, 5.014], [-6.072, 1.868, 5.022], [-3.035, 1.859, 5.035], [-10.632, 4.276, 6.263], [-7.584, 4.28, 6.26], [-4.547, 4.299, 6.274], [-1.516, 4.275, 6.263], [-6.067, 1.403, 6.792], [-12.142, 1.409, 6.8], [-3.031, 1.396, 6.81], [-9.103, 1.4, 6.778], [-7.587, 0.411, 7.07], [-10.625, 0.419, 7.089], [-1.504, 0.423, 7.131], [-4.55, 0.416, 7.111], [-3.035, 4.634, 7.429], [-12.142, 4.641, 7.413], [-9.098, 4.638, 7.414], [-6.069, 4.638, 7.437], [-12.143, 2.737, 8.131], [-3.037, 2.734, 8.124], [-6.056, 2.74, 8.086], [-9.112, 2.74, 8.066], [-1.494, 4.787, 8.803], [-7.567, 4.803, 8.817], [-10.63, 4.816, 8.823], [-4.53, 4.808, 8.878], [-4.543, 2.897, 9.504], [-7.578, 2.882, 9.499], [-1.479, 2.888, 9.477], [-10.563, 2.905, 9.49], [-7.598, 0.958, 9.802], [-4.543, 0.991, 9.908], [-10.706, 0.982, 9.845], [-1.556, 1.036, 9.918], [-1.582, 6.117, 10.118], [-7.601, 6.106, 10.169], [-10.663, 6.153, 10.137], [-4.575, 6.101, 10.29], [-6.061, 3.145, 10.631], [-12.038, 3.288, 10.708], [-2.945, 3.251, 10.685], [-9.067, 3.199, 10.606], [-2.552, 4.64, 12.125], [-6.005, 2.877, 12.772], [-5.02, 5.324, 12.66], [-7.711, 5.594, 12.747], [-9.416, 0.065, 12.752], [-8.898, 2.94, 12.688], [-11.54, 3.31, 12.7], [-3.196, 1.629, 13.502], [-9.047, 2.561, 15.267], [-5.479, 3.664, 15.607], [-12.523, 0.758, 14.551], [-11.534, 2.884, 15.985], [-7.806, 4.515, 16.477], [-2.742, 0.387, 15.756], [-8.802, -1.084, 16.997], [-1.805, 3.004, 17.144], [-5.084, 0.737, 17.014], [-2.162, 0.039, 19.947], [-7.286, 4.175, 19.196], [-10.819, 2.141, 19.241], [-4.745, 0.579, 19.755], [-8.336, -1.419, 19.668], [-1.248, 2.706, 19.819], [-13.281, -0.513, 23.312], [-10.826, -0.751, 20.261], [-3.85, 3.148, 20.356], [-7.353, 1.181, 20.023], [-4.625, 0.514, 22.492], [-8.08, -1.47, 22.423], [-0.949, 2.63, 22.496]]}}], "notes_on_the_results": {"notes": ["the search could add or remove atoms at the chemical potentials given, as if from a reservoir, and the interface energy includes what that gained; had the two crystals been their only source, with pure elements left over, the same cells would give 1.82 J/m², or less if those elements reacted in turn", "the valence edge is the highest level on the k-mesh, without spin–orbit coupling, so the gap and the hole barrier may be a little over this method's converged values"]}, "run_times": ["structure search with the learned potential PET-MAD, 6 runs (202 to 218 atoms): 748 to 1,209 s each on 16 vCPUs (AMD EPYC).", "r²SCAN relaxation, 4 runs (202 to 205 atoms): 569 to 1,390 s each on 16 vCPUs (Intel Xeon).", "r²SCAN single point (203 atoms): 661 s on 16 vCPUs (AMD EPYC).", "r²SCAN single point, 3 runs (202 to 205 atoms): 165 to 207 s each on 16 vCPUs (AMD EPYC, Intel Xeon)."]}